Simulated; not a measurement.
{"formula": "C21H17ClFN3O2", "space_group": "P1", "property": "relaxed structure and formation energy", "method": {"name": "r²SCAN+rVV10", "program": "dft", "known_error": "On molecular and organic crystals with hydrogen in our tests, none with a Hubbard U, it put 14 formation energies 0.1 eV per atom below their measured enthalpies, and made volumes 5% too small, on average. Its competing phases and elements may have used any of our builds. Put on one zero, their energies agreed within 0.13 meV per atom in nine of ten, but about one magnetic run in fifty ended in another state."}, "notes": ["The hull is built from a list of measured and predicted phases of these elements, in the same method. Most of those were relaxed by a learned potential and then loosely by DFT, which in a few left the potential's cell as it was.", "The formation energy leaves out zero-point energy, which matters with so much hydrogen.", "The cohesive energy is relative to free atoms, and not to free molecules.", "An organic compound can lie far above the hull and still keep, since its bonds change only over high barriers.", "The groups are judged by their atoms' distances, and leave out bonds to metals.", "A label such as C1 counts that element's sites, in the structure's order.", "The formation energy is relative to graphite, H₂ molecules, O₂ molecules, N₂ molecules, Cl₂ molecules and F₂ molecules.", "Our list of phases has no other structure of this formula, so none was compared.", "In a crystal of molecules, the gap in r²SCAN+rVV10 was typically 35 to 45% narrower than by G₀W₀ in our tests."], "values": {"formation_energy_eV_per_atom": -0.134, "energy_above_hull_meV_per_atom": 278, "cohesive_energy_eV_per_atom": 5.11, "band_gap_eV": 3.62, "gap_is_direct": false, "least_direct_gap_eV": 3.64, "density_g_per_cm3": 1.49, "volume_Å3_per_atom": 9.85, "magnetic_order": "none", "covalent_groups_of_non_metals_per_formula_unit": {"C21H17ClFN3O2": 1}, "dimensions_of_bonding": 0, "is_polar": true, "nearest_neighbours_Å": {"C–H": 1.08, "C–O": 1.22, "C–N": 1.34, "N–N": 1.34, "C–F": 1.35, "C–C": 1.38, "C–Cl": 1.73}, "neighbours": {"C1, C2, C3, C6, C8, C9, C11, C12 and C15": "1 H at 1.08 to 1.09 Å and 2 C at 1.38 to 1.41 Å (C–C–C 105 to 121°)", "C4, C18 and C19": "1 N at 1.34 to 1.42 Å and 2 C at 1.38 to 1.48 Å", "C5": "2 C at 1.39 Å (122° apart) and 1 Cl at 1.73 Å", "C7": "1 O at 1.24 Å, 1 N at 1.36 Å and 1 C at 1.48 Å", "C10 and C14": "2 H at 1.08 to 1.10 Å (108 to 109° apart), 1 N at 1.45 to 1.46 Å and 1 C at 1.54 Å (N–C–C 110°)", "C13": "3 C (2 at 1.40 and 1 at 1.46 Å)", "C16 and C20": "2 H at 1.09 to 1.10 Å (108 to 109° apart) and 2 C at 1.51 to 1.54 Å (C–C–C 109 to 112°)", "C17": "1 F at 1.35 Å and 2 C at 1.38 Å", "C21": "1 O at 1.22 Å and 2 C at 1.51 Å", "H1, H2, H3, H4, H5, H6, H7, H8, H9, H10, H11, H12, H13, H14, H15, H16 and H17": "1 C at 1.08 to 1.10 Å", "O1 and O2": "1 C at 1.22 to 1.24 Å", "N1": "1 C at 1.34 Å and 1 N at 1.34 Å (C–N–N 105°)", "N2": "3 C (1 at 1.36, 1 at 1.45 and 1 at 1.46 Å)", "N3": "1 N at 1.34 Å and 2 C at 1.37 and 1.42 Å", "Cl": "1 C at 1.73 Å", "F": "1 C at 1.35 Å"}, "lowest_mixture_of_other_formulas": [{"formula": "C", "share_of_atoms": 0.456}, {"formula": "NH3·H2O", "space_group": "Pbca", "share_of_atoms": 0.156, "formation_energy_eV_per_atom": -0.675}, {"formula": "NH4Cl", "space_group": "P-43m", "share_of_atoms": 0.133, "formation_energy_eV_per_atom": -0.706, "structure_is_from": "the Materials Project"}, {"formula": "NH4F", "space_group": "P-43m", "share_of_atoms": 0.133, "formation_energy_eV_per_atom": -0.962, "structure_is_from": "our own calculations"}, {"formula": "H2O", "space_group": "R-3", "share_of_atoms": 0.067, "formation_energy_eV_per_atom": -1.067, "structure_is_from": "the Materials Project"}, {"formula": "CH4", "space_group": "I-43m", "share_of_atoms": 0.056, "formation_energy_eV_per_atom": -0.258, "structure_is_from": "the Materials Project"}], "energy_above_that_mixture_meV_per_atom": 278}, "measured": ["Measured at 100 K: a = 6.034 Å, b = 8.250 Å, c = 10.245 Å, α = 108.84°, β = 104.78° and γ = 92.79° (Shahani et al., Acta Crystallographica E, 2010; COD 2228425). The relaxed volume is 4.0% smaller. In the measured cell, the relaxed fractional coordinates put every atom but H within 0.12 Å of its measured place, and every H within 0.25 Å. A measured place of H is often rough, above all where it was found with X-rays, which hardly see H and put it too near the atom that it is bonded to.", "Measured: volume 10.26 Å³/atom (100 K, diffraction)."], "structure": {"cell": {"a": 5.844, "b": 8.238, "c": 10.158, "alpha": 109.28, "beta": 104.48, "gamma": 91.93}, "sites": [["C", "1a", 0, 0, 0], ["C", "1a", 0.0063, 0.1147, 0.6018], ["C", "1a", 0.0698, 0.0178, 0.1457], ["C", "1a", 0.1904, 0.2293, 0.6017], ["C", "1a", 0.295, 0.6353, 0.2732], ["C", "1a", 0.3126, 0.7641, 0.406], ["C", "1a", 0.37, 0.3409, 0.7361], ["C", "1a", 0.4635, 0.6351, 0.1978], ["C", "1a", 0.5033, 0.8952, 0.4638], ["C", "1a", 0.51, 0.538, 0.6186], ["C", "1a", 0.6249, 0.1066, 0.0291], ["C", "1a", 0.6529, 0.7672, 0.2572], ["C", "1a", 0.6759, 0.8991, 0.3906], ["C", "1a", 0.7016, 0.5682, 0.868], ["C", "1a", 0.6982, 0.1263, 0.175], ["C", "1a", 0.7445, 0.5232, 0.5758], ["C", "1a", 0.7783, 0.0432, 0.9456], ["C", "1a", 0.8793, 0.0353, 0.4577], ["C", "1a", 0.9184, 0.0806, 0.2313], ["C", "1a", 0.9477, 0.5663, 0.8394], ["C", "1a", 0.9488, 0.6142, 0.7084], ["H", "1a", 0.0841, 0.6519, 0.9342], ["H", "1a", 0.1105, 0.9495, 0.9283], ["H", "1a", 0.182, 0.7609, 0.4647], ["H", "1a", 0.2396, 0.9823, 0.1931], ["H", "1a", 0.3603, 0.4703, 0.5257], ["H", "1a", 0.4474, 0.5317, 0.0953], ["H", "1a", 0.4835, 0.6746, 0.6599], ["H", "1a", 0.4584, 0.1444, 0.9806], ["H", "1a", 0.5178, 0.9959, 0.5669], ["H", "1a", 0.5869, 0.1796, 0.2457], ["H", "1a", 0.6593, 0.7014, 0.907], ["H", "1a", 0.6988, 0.5097, 0.9492], ["H", "1a", 0.7443, 0.5801, 0.4928], ["H", "1a", 0.7667, 0.3856, 0.5335], ["H", "1a", 0.7872, 0.7648, 0.2002], ["H", "1a", 0.9765, 0.0888, 0.6937], ["H", "1a", 0.9935, 0.434, 0.8187], ["O", "1a", 0.0987, 0.7223, 0.7108], ["O", "1a", 0.3752, 0.3134, 0.8493], ["N", "1a", 0.1811, 0.2214, 0.4668], ["N", "1a", 0.52, 0.4696, 0.7349], ["N", "1a", 0.9925, 0.1039, 0.3813], ["Cl", "1a", 0.0613, 0.4679, 0.2013], ["F", "1a", 0.7073, 0.0208, 0.8031]], "relaxed_in": "r²SCAN+rVV10", "before_relaxation": {"source": "a measured one from the Crystallography Open Database", "space_group": "P1", "cell": {"a": 6.034, "b": 8.25, "c": 10.245, "alpha": 108.84, "beta": 104.78, "gamma": 92.79}, "sites": [["C", "1a", 0, 0, 0], ["C", "1a", 0.0022, 0.1084, 0.5947], ["C", "1a", 0.0643, 0.0173, 0.1449], ["C", "1a", 0.1826, 0.2228, 0.595], ["C", "1a", 0.2927, 0.636, 0.2724], ["C", "1a", 0.3147, 0.7665, 0.4026], ["C", "1a", 0.3626, 0.3329, 0.7304], ["C", "1a", 0.4549, 0.6319, 0.1974], ["C", "1a", 0.5046, 0.896, 0.4584], ["C", "1a", 0.5098, 0.5299, 0.6158], ["C", "1a", 0.6344, 0.1004, 0.0226], ["C", "1a", 0.6452, 0.762, 0.2545], ["C", "1a", 0.6712, 0.896, 0.3858], ["C", "1a", 0.6958, 0.554, 0.8638], ["C", "1a", 0.7014, 0.1196, 0.1675], ["C", "1a", 0.7372, 0.5195, 0.5761], ["C", "1a", 0.7857, 0.0404, 0.9435], ["C", "1a", 0.875, 0.031, 0.452], ["C", "1a", 0.9145, 0.0771, 0.2265], ["C", "1a", 0.9341, 0.5536, 0.837], ["C", "1a", 0.941, 0.6043, 0.7088], ["H", "1a", 0.0473, 0.6333, 0.9221], ["H", "1a", 0.0983, 0.9624, 0.9432], ["H", "1a", 0.2045, 0.7673, 0.4517], ["H", "1a", 0.206, 0.9891, 0.1865], ["H", "1a", 0.3823, 0.4665, 0.5315], ["H", "1a", 0.4372, 0.5435, 0.1101], ["H", "1a", 0.4842, 0.6497, 0.6491], ["H", "1a", 0.492, 0.1272, 0.9804], ["H", "1a", 0.5207, 0.9841, 0.5456], ["H", "1a", 0.6043, 0.1606, 0.2245], ["H", "1a", 0.6648, 0.6722, 0.8994], ["H", "1a", 0.6934, 0.502, 0.936], ["H", "1a", 0.7359, 0.5769, 0.507], ["H", "1a", 0.7531, 0.3992, 0.5317], ["H", "1a", 0.7556, 0.76, 0.2053], ["H", "1a", 0.9742, 0.0888, 0.6738], ["H", "1a", 0.9778, 0.4388, 0.8219], ["O", "1a", 0.0961, 0.7061, 0.712], ["O", "1a", 0.3621, 0.3051, 0.8415], ["N", "1a", 0.1731, 0.2182, 0.4622], ["N", "1a", 0.5171, 0.4564, 0.7294], ["N", "1a", 0.9845, 0.1008, 0.3764], ["Cl", "1a", 0.0583, 0.4715, 0.202], ["F", "1a", 0.7206, 0.0192, 0.8014]]}}, "notes_on_the_results": {"notes": ["DFT reaches this structure both by itself and after a learned potential has taken the relaxation's first steps. No distortion of lower symmetry was looked for, except any that an order of spins or orbitals brings, so the crystal may be unstable against one.", "The strongest bonds, judged by their lengths, form separate C₂₁H₁₇O₂N₃ClF groups, and the shortest contact between those is H–O at 2.21 Å. Between atoms other than H it is C–O at 3.04 Å.", "The NH₄F in the mixture lies 11 meV per atom below a measured form, which is in space group P6_3mc (COD 2107259).", "No moments survive from a start with parallel spins.", "The band gap is indirect, from the zone-boundary point k = (0, 0, 0.5) to Γ. The least direct gap lies at Γ. Here k is in the reciprocal axes of the conventional cell."]}, "run_times": {"relaxation_and_ground_state": ["The learned potential PET-MAD, first guess at the structure, which DFT may not use (45 atoms): 58 s on 4 vCPUs (AMD EPYC).", "r²SCAN+rVV10 single point, 2 runs (45 atoms, spin-polarised): 17 s (24 k-points) and 20 s (30 k-points) on 16 vCPUs (AMD EPYC).", "r²SCAN+rVV10 relaxation, 5 runs (45 atoms): from 17 s (36 k-points, 2 steps) to 35 s (24 k-points, 13 steps) on 16 vCPUs (AMD EPYC), summing to 2.2 min.", "r²SCAN+rVV10 single point with band energies, 2 runs (45 atoms, 36 k-points): 16 s (bands at 14 k-points) and 42 s (bands at 116 k-points) on 16 vCPUs (AMD EPYC).", "Together these used 64 vCPU-minutes."]}}